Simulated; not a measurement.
{"formula": "Ce3Cu4Sn4", "space_group": "Immm", "property": "electric field gradients and quadrupole couplings", "method": {"name": "r²SCAN", "program": "dft", "known_error": "In our tests on 74 crystals, none a known magnet or with a U, 83 quadrupole couplings lay typically 10% from the measured ones, but small ones can be far off, and in four salts with nearly degenerate d orbitals Fe's Mössbauer splittings were mostly 1.6 to 3 times too large."}, "notes": ["The gradients are for atoms at rest. Vzz is the tensor's principal value of largest size. A coupling is the size of eQVzz/h, for the isotope's tabulated quadrupole moment Q (Stone, IAEA, INDC(NDS)-0833, 2021). A site's number counts its element's sites in the structure's order.", "Spin–orbit coupling is left out, which can move the gradients at and beside Ce and Sn. In our tests it moved some heavy elements' by next to nothing, and Bi's in Bi₂Se₃ by over half.", "The gradients are those of the magnetic state, whose order, uneven filling of the orbitals or slight distortion can give a site a gradient or an asymmetry that the structure's symmetry forbids. Where it makes a site's atoms differ, the largest is given. An NQR line leaves out the hyperfine field of that order, which would split it.", "The remaining notes are on the crystal's structure and ground state.", "r²SCAN leaves the 4f electron of trivalent Ce at the Fermi level, which can make an insulator a metal. A partly filled 4f shell has several states in r²SCAN, and a calculation can end in one that is up to 0.1 eV per atom above the lowest.", "r²SCAN can give a metal moments that are too large, or that the real one lacks, and can choose the wrong order."], "caution": "Some of these results are doubtful; see the notes after them.", "structure": {"cell": {"a": 4.618, "b": 6.99, "c": 15.083}, "sites": [["Ce", "2a", 0, 0, 0], ["Ce", "4j", 0.5, 0, 0.3651], ["Cu", "8l", 0, 0.3191, 0.3333], ["Sn", "4h", 0, 0.1998, 0.5], ["Sn", "4i", 0, 0, 0.2166]], "relaxed_in": "r²SCAN", "starting_structure": "a calculated one from the Materials Project"}, "values": {"sites": {"Ce1": {"Vzz_1e21_V_per_m2": null}, "Ce2": {"Vzz_1e21_V_per_m2": null}, "Cu": {"Vzz_1e21_V_per_m2": -1.63, "asymmetry": 0.79, "isotope": "63Cu", "quadrupole_coupling_size_MHz": 8.66, "highest_NQR_line_MHz": 4.75}, "Sn1": {"Vzz_1e21_V_per_m2": 11.1, "asymmetry": 0.78}, "Sn2": {"Vzz_1e21_V_per_m2": 10.6, "asymmetry": 0.8}}}, "ground_state": {"method": "r²SCAN", "program": "dft", "energy_above_hull_meV_per_atom": 0, "magnetic_order": "antiferromagnetic", "kind_of_order_is_decided_in_this_method": false}, "notes_on_the_results": {"notes": ["In 10²¹ V/m², Vzz comes out as −7.14 (asymmetry 0.17) at Ce1 and +5.11 (asymmetry 0.02) at Ce2. That isn't given as a value, since the f shell may be partly filled, and this calculation can't be relied on for which of its orbitals are filled.", "By Löwdin's projections, Cu's d orbitals hold 9.75 electrons, and dxy + dx²−y² − (dxz + dyz)/2 − dz² is 0.00, with z along the axis of Vzz. These counts move charge from anions to cations, so they compare only between sites with like neighbours, and to about 0.03 electron. A positive imbalance makes Vzz more positive, but uneven p orbitals, which aren't counted, often outweigh it.", "At Sn1 and Sn2, a coarser mesh of k-points may change the gradient by up to a quarter, or by 0.04 × 10²¹ V/m² where it is small.", "Where the asymmetry is near 1, Vzz's sign and axis say little.", "The remaining notes are on the crystal's structure and ground state.", "The magnetic order is undecided, since the lowest states are too close to rank with confidence.", "In its magnetic order, a distortion shifts atoms by up to 0.01 Å, which is averaged out in the structure that is given."]}, "run_times": {"this_property": ["r²SCAN single point with electric field gradients, with its SCF unconverged (22 atoms, 448 k-points, spin-polarised): 14 min on 32 vCPUs (AMD EPYC).", "r²SCAN single point with electric field gradients, with its SCF unconverged, 2 runs (22 atoms, 6×6×6 k-mesh, spin-polarised): 13 to 24 min each on 16 vCPUs (AMD EPYC).", "r²SCAN single point with electric field gradients, 2 runs (22 atoms, spin-polarised): 85 min (6×6×6 k-mesh) and 88 min (448 k-points) on 32 vCPUs.", "r²SCAN single point, with its SCF unconverged (22 atoms, 6×6×6 k-mesh, spin-polarised): 15 min on 16 vCPUs (AMD EPYC).", "r²SCAN single point (22 atoms, 6×6×6 k-mesh, spin-polarised): 71 min on 32 vCPUs (AMD EPYC).", "Together these used 151 vCPU-hours."]}}